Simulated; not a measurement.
{"formula": "FrRbSnO3", "space_group": "C2/c", "property": "refractive index and optical absorption", "method": {"name": "r²SCAN by independent particles, moved to HSE06's gap, without excitons, local fields, phonons or spin–orbit coupling", "program": "dft", "known_error": "In our tests on 54 crystals with direct gaps over 1.2 eV, it missed the refractive index measured below the gap by 3% on average, while Abbe numbers were about a quarter too high, and absorption near the edge was often only half the measured."}, "notes": ["The onsets share the error of HSE06's gap. In our tests on 31 oxides and halides of Zn, Cd, Ga, In, Ge, Sn or Sb, HSE06's gap was nearly always narrower than the measured one, by 0.55 eV on average.", "The remaining notes are on the crystal's structure and ground state.", "Nearly all the compounds of Fr from which the hull is built are copies of like elements' compounds, so a missing competing phase is likelier than usual.", "The gap of an oxide of Zn, Cd, In or tetravalent Sn in r²SCAN is often half the real one."], "caution": "Some of these results are doubtful; see the notes after them.", "values": {"refractive_index_at_long_wavelengths": 1.79, "electronic_permittivity": 3.22, "refractive_index_at_589_nm": 1.83, "refractive_index_at_589_nm_by_polarisation": {"at 3° from a": 1.8, "along b": 1.84, "nearly perpendicular to the ab plane": 1.86}, "birefringence_at_long_wavelengths": 0.053, "birefringence_at_589_nm": 0.06, "abbe_number": 30, "onset_of_direct_absorption_at_1_per_μm_eV": 3.68, "onset_above_band_gap_eV": 0.24, "onset_of_direct_absorption_at_10_per_μm_eV": 4.68, "direct_absorption_at_589_nm_per_μm": 0, "efficiency_of_an_ideal_solar_cell_0.5_μm_thick_by_direct_absorption_percent": 0.8}, "structure": {"cell": {"a": 6.684, "b": 13.054, "c": 5.913, "beta": 98.31}, "sites": [["Fr", "4e", 0, 0.2515, 0.25], ["Rb", "4e", 0, 0.5884, 0.25], ["Sn", "4e", 0, 0.9517, 0.25], ["O", "4e", 0, 0.8026, 0.25], ["O", "8f", 0.1913, 0.027, 0.4944]], "relaxed_in": "r²SCAN", "starting_structure": "a guess, made by putting other elements into another crystal's structure, with its cell estimated from like compounds, by learned potentials and a fit to DFT's volumes"}, "ground_state": {"method": "r²SCAN", "program": "dft", "energy_above_hull_meV_per_atom": 2, "magnetic_order": "none"}, "notes_on_the_results": {"notes": ["Every transition is moved up by 0.95 eV, which makes the least direct gap 3.48 eV, as in HSE06. The band gap in HSE06 is 3.43 eV, and without phonons nothing is absorbed between the two.", "The transition across r²SCAN's least direct gap, at Γ, is weak: its Kane energy 2|p|²/m is 0.74 eV, as a mean over polarisations. That is summed over the 2 transitions within about 0.03 eV of the lowest. The first transition at that point whose mean Kane energy is 1 eV or more lies 1.01 eV higher.", "Some polarisation reaches 1 per μm at 3.50 eV, and at 4.28 eV all of them do, a spread of 0.78 eV. The first polarisation lies at 5° from c and the last along b, 90° apart.", "Up to 10 eV, the mean ε₂, smoothed by 0.1 eV, has peaks of 1.5 at 5.7 eV, 2.0 at 7.7 eV and 2.6 at 9.0 eV.", "Spin–orbit coupling, which is left out, narrows the least direct gap by 0.06 eV, and may move the onsets by as much."]}, "run_times": {"this_property": ["HSE06 single point with band energies (12 atoms, 36 k-points, bands at 3 k-points): 19 s on 16 vCPUs (Intel Xeon).", "r²SCAN single point with independent-particle optics, 2 runs (12 atoms, 80 k-points): 24 s (1 k-point for the optics, 23 empty bands) and 14 min (49 empty bands, k·p interpolation between the k-points) on 4 vCPUs (Intel Xeon).", "Together these used 62 vCPU-minutes."]}}